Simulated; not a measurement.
{"film": "amorphous Sn–Zn oxide (Sn:Zn = 1:1)", "defect": "one added H", "series": "Added H atoms in amorphous Sn–Zn oxide (Sn:Zn = 1:1), from site to site", "method": "Plane-wave PAW DFT in our DFT code, at the one k-point (¼, ¼, ¼) and at the film's own fixed lattice. r²SCAN found the structures, with the middle of a smooth cutoff at 330 eV in the searches and then at 540 eV. HSE06, DD-PBE0 and HISS are single points at those structures, at 510 eV. DD-PBE0 has 1/ε∞ = 0.263 of exact exchange, by the film's calculated ε∞, and HISS is a double range-separated hybrid. An even number of electrons was relaxed without spin, and then tested for a lower magnetic state in r²SCAN, but in the hybrids only at saddles with a narrow gap. \"HSE06, relaxed\" is no single point, but has each structure converged again in HSE06. At each charge DFT relaxed starting structures about the site, and for a full shell that stayed there a learned potential proposed more. The lowest form at the site was taken, which needn't be the lowest in the cell. Where hops were searched, it then settled, step by step, into any lower minimum that it reaches with its electrons kept, either over less than 0.2 eV or, if that minimum is no hop away, by a way no higher than its lowest hop. Values are for the settled form unless they say otherwise. H was searched throughout one sphere, of radius 3.5 Å about an O, so its forms lie at different places. At +1 it's a hydroxyl. At −1 it was searched as H⁻ on metal, and separately as a hydroxyl beside two electrons that metals trap within 4.2 Å of the H, and a level takes the lower of those in each method unless it says otherwise. That second search mostly began by drawing two metals together as the O between them made way, or by making room for a lone pair on any Sn, Sb or Ge. It had no learned potential, hops or settling, so how fast its form arises is unknown, and charge 0 wasn't started from it. A hop moves an O or H by over 1.5 Å to another site, or changes what an H is bonded to. It keeps any trapped electrons at every minimum and saddle on its way, and in r²SCAN has a barrier back of at least 0.15 eV. Its barrier is r²SCAN's highest saddle over the start, with no zero-point energy or correction for images. Where it has several, those within 0.1 eV of that one were tested too, and some lower ones, as where its prefactor is large. Its rate adds the waiting time over any of them that lengthens the wait by a quarter or more in some method. An untested one may still be the slowest. A rate is along that one way, and counts no time in any minimum but the start. A hop's end may fall further. A single hop may be undone, so these aren't the activation energies of diffusion. Climbing-image nudged elastic bands (NEBs) ran towards the likeliest neighbouring minima. A saddle was sought at each hump, and any that converged was relaxed down both sides, until saddles, or NEBs with no hump, joined the two ends, or a few rounds had run. The lowest hops found are given, with each sort of end in turn. Rates are from harmonic transition-state theory with quantum modes and no thermal expansion, times Skodje and Truhlar's tunnelling factor for a parabolic barrier. A prefactor is one saddle's rate divided by exp(−barrier/kT), so it includes the zero-point energy, which the barrier leaves out. Every method's rate has r²SCAN's prefactor, in which any other mode within 15 cm⁻¹ of zero counts as 15. The modes are the whole cell's, at the lower cutoff. Structures and charges are r²SCAN's. A metal counts as bonded to O and to H within 2.6 and 2.35 Å for Sn and 2.5 and 2.25 Å for Zn. A bond to O is broken or made if it passes that by 0.15 Å on both sides. Coordinates are in Å from the O, the vacant site, the H or the middle of two H.", "film's_making": "The film is modelled by 6 cubic and periodic cells of 155 atoms, with no surface and no hydrogen of their own. They're fully oxidised (Sn at +4, Zn at +2), so no cation dopes them, and they have no carriers. A learned potential cooled each from a melt, at 30 K/ps from 1,900 to 700 K, at no pressure. Its cations began mixed at random, and cells so small can't show whether they would separate. r²SCAN relaxed the cells to zero pressure, though a cube keeps a shear stress, mostly of 1 to 2 GPa, and aged them: it put a vacancy (neutral, and +2) or a proton at each O, or a hydride beside each metal atom, relaxed, undid that and relaxed again, and kept forms that were over 0.04 eV lower with no O–O or metal–metal bond. A wider search can still find lower ones. A sputtered or ALD film isn't made so, and its structure may differ.", "known_errors": "A random sample of defects was repeated, across some tens of amorphous oxides of In or Sn with various other cations. At the same structures, 55 r²SCAN barriers differed in VASP by 0.04 eV (root mean square; 5% of their mean). Against the RPA at the same structures, 227 barriers differed by 14% of their mean in r²SCAN, 8% in HSE06, 7% in DD-PBE0 and 18% in HISS (root mean squares). On average r²SCAN's were 7% lower, and HISS's 7% higher. The following tests are of the same methods in amorphous In–Ga–Zn oxides, and not in this film. At 34 sites r²SCAN's search was repeated with twice the effort and another seed. Of their 50 lowest barriers, 37 stayed within 0.05 eV. The rest moved by a median of 24%, and three several-fold, mostly as the defect began in another form. At the full cutoff and with opposite finite differences, 12 hops' r²SCAN prefactors moved by 0.08 of a decade (root mean square; 20%), but the harmonic approximation itself wasn't tested. Converged again in cells eight times as large, in r²SCAN at the lower cutoff, 61 barriers moved by 0.10 eV (root mean square; 12% of their mean), and most where the defect rearranges the film widely. Nine more had saddles whose filled level lay over r²SCAN's conduction edge or within 0.3 eV of it, and at least four of those ionised. Even with their electrons kept at the defect, the nine fell by 25% on average (17% in HSE06 at those structures), and two by over 75%. ", "lab_check": "Nothing that this method gives for defects in this film has been checked against measurements. Against six measured amorphous oxides with Sn or Mg, HSE06's gaps were on average 31% too narrow, and HISS's and DD-PBE0's 12 and 15% off (root mean squares). What follows is of the same method in oxides of In, Ga and Zn alone. We found no measurement of single hops in a film, or of H⁻'s, so only H⁺'s long-range diffusion was tested. For H⁺ in crystalline In₂O₃, HSE06's diffusivity at 450 °C was 6 times the measured one, within our bar of 30 times, but its activation energy was 44% (0.21 eV) too high, which misses our bar of 25%. In amorphous InGaZnO₄, HSE06's diffusivity (a geometric mean of eight cells) was off from four measured ones by a factor of 12 (from the logarithms' root mean square), within the bar of 30, being about 12 times too low at 100 °C and 19 times too high at 400. Its activation energy was 54% (0.44 eV) over the slope through those four, which misses the bar of 25%, and the other methods' were 46 to 68% over. The search was widened after the first comparison, in which HSE06 had a factor of 14 and 61%. The four are from one study, by way of a later paper's figure, of films rich in H whose ratio we took to be 1:1:1, and don't lie on one line: deuterium's slope up to 200 °C is 0.89 eV, and H's from 300 °C is 1.29. In crystalline ZnO, where we set no bar as measured slopes disagree, HSE06's diffusivity at 300 °C was about 85 times two measured ones, which traps may lower. Models of films' anneals and transistors' drift that were built on like calculations have missed their tests against measurements.", "cell": {"atoms": "Sn31 Zn31 O93", "side_Å": 12.5, "film's_density_g/cm³": 6.2}, "site": "cell 1, site 83, an O that was chosen at random, apart from its cell's others", "charges": [{"charge": "+1", "start": {"hydrogen_is": "a hydroxyl", "hydrogen": [{"nearest_O_Å": 0.972, "next_O_Å": 2.2, "between_those_O_Å": 2.68, "nearest_O's_metals": "Zn at 2.04 Å (4 O), Zn at 2.19 Å (4 O), Sn at 2.24 Å (6 O)", "Bader_charge_e": 0.59}]}, "search": "18 relaxations at neighbouring places, 40 NEBs and 49 saddles", "hops": [{"hop": "the proton moves to another O", "saddles_on_the_way": 2, "H_moves_Å": [1.24], "film's_change": {"furthest_move": "Zn by 1.14 Å", "move_over_0.5_Å": "2 Zn and 3 O", "bonds_broken": "2 Zn–O", "bonds_made": "5 Zn–O"}, "saddle": {"its_unstable_mode_moves_most": "H", "hydrogen": [{"nearest_O_Å": 1.224, "next_O_Å": 1.25, "between_those_O_Å": 2.36, "nearest_O's_metals": "Zn at 2.00 Å (4 O), Zn at 2.05 Å (5 O), Sn at 2.07 Å (6 O)", "Bader_charge_e": 0.6}], "atoms_within_3.5_Å_of_the_moving_H_xyz": "H 0.00 0.00 0.00; O 0.48 1.07 -0.37; O -1.00 -0.55 0.50; Sn -1.35 1.59 0.43; Zn 2.50 1.01 -0.05; Zn -1.69 -1.95 -0.87; Zn 0.45 1.67 -2.28; Zn -1.10 -1.05 2.42; O 2.30 0.15 1.71; O 1.27 -2.69 0.48; O 0.76 -1.26 -2.68; O -2.83 1.05 -1.01; O -0.86 2.22 2.31; Zn 1.05 -2.84 -1.55; Sn 2.17 -1.77 1.97", "imaginary_wavenumber_cm⁻¹": 1166}, "end": {"hydrogen_is": "a hydroxyl", "hydrogen": [{"nearest_O_Å": 0.971, "next_O_Å": 2.33, "between_those_O_Å": 2.79, "nearest_O's_metals": "Zn at 2.07 Å (4 O), Sn at 2.09 Å (6 O), Zn at 2.26 Å (5 O)", "Bader_charge_e": 0.59}]}, "end_over_the_start_eV": {"r²SCAN": 0.07, "HSE06": 0.15, "DD-PBE0": 0.16, "HISS": 0.33, "HSE06, relaxed": 0.15}, "barrier_eV": {"r²SCAN": 0.46, "HSE06": 0.54, "DD-PBE0": 0.56, "HISS": 0.75, "HSE06, relaxed": 0.55}, "barrier's_range_across_methods": {"eV": 0.3, "percent_of_their_mean": 52}, "zero-point_change_eV": -0.16, "rates": {"100 °C": {"prefactor_THz": 1200.0, "log10_of_the_rate_per_second": {"r²SCAN": 8.9, "HSE06": 7.8, "DD-PBE0": 7.6, "HISS": 4.9, "HSE06, relaxed": 7.7}, "range_in_decades": 4.0, "H's_rate_over_D's": 5.8}, "250 °C": {"prefactor_THz": 220.0, "log10_of_the_rate_per_second": {"r²SCAN": 10.0, "HSE06": 9.2, "DD-PBE0": 9.0, "HISS": 7.1, "HSE06, relaxed": 9.1}, "range_in_decades": 2.9, "H's_rate_over_D's": 3.3}, "400 °C": {"prefactor_THz": 97.0, "log10_of_the_rate_per_second": {"r²SCAN": 10.6, "HSE06": 10.0, "DD-PBE0": 9.8, "HISS": 8.3, "HSE06, relaxed": 9.9}, "range_in_decades": 2.2, "H's_rate_over_D's": 2.5}}}, {"hop": "the proton moves to another O", "saddles_on_the_way": 3, "at_the_highest": "a rearrangement on the way", "H_moves_Å": [2.93], "film's_change": {"furthest_move": "Zn by 1.71 Å", "move_over_0.5_Å": "3 Zn and 3 O", "bonds_broken": "5 Zn–O", "bonds_made": "1 Sn–O and 7 Zn–O"}, "saddle": {"its_unstable_mode_moves_most": "Zn", "hydrogen": [{"nearest_O_Å": 0.999, "next_O_Å": 1.72, "between_those_O_Å": 2.63, "nearest_O's_metals": "Zn at 2.09 Å (4 O), Sn at 2.19 Å (6 O), Zn at 2.23 Å (4 O)", "Bader_charge_e": 0.6}], "atoms_within_3.5_Å_of_the_moving_H_xyz": "H 0.00 0.00 0.00; O 0.74 0.51 -0.43; O -0.61 -0.88 1.35; Zn 1.10 0.62 1.62; O -1.59 -0.50 -1.57; Zn 0.24 -0.85 -2.13; Sn -2.21 1.28 -0.89; O -1.13 2.50 0.36; Sn 0.69 2.68 -0.73; Zn -1.52 -2.42 0.65; Sn -1.98 0.16 2.35; O -0.82 2.20 -2.16; O -3.09 0.43 0.69; O -0.14 1.26 2.94; O 2.61 -0.30 2.19; O 1.30 -2.46 -2.06", "imaginary_wavenumber_cm⁻¹": 82}, "end": {"hydrogen_is": "a hydroxyl", "hydrogen": [{"nearest_O_Å": 0.976, "next_O_Å": 2.18, "between_those_O_Å": 2.96, "nearest_O's_metals": "Zn at 1.98 Å (4 O), Sn at 2.09 Å (6 O)", "Bader_charge_e": 0.63}]}, "end_over_the_start_eV": {"r²SCAN": 0.11, "HSE06": 0.14, "DD-PBE0": 0.14, "HISS": 0.17, "HSE06, relaxed": 0.14}, "barrier_eV": {"r²SCAN": 0.72, "HSE06": 0.75, "DD-PBE0": 0.75, "HISS": 0.81}, "barrier's_range_across_methods": {"eV": 0.09, "percent_of_their_mean": 11}, "zero-point_change_eV": -0.04, "rates": {"100 °C": {"prefactor_THz": 40.0, "log10_of_the_rate_per_second": {"r²SCAN": 3.8, "HSE06": 3.5, "DD-PBE0": 3.4, "HISS": 2.7}, "range_in_decades": 1.2, "H's_rate_over_D's": 1.1}, "250 °C": {"prefactor_THz": 33.0, "log10_of_the_rate_per_second": {"r²SCAN": 6.6, "HSE06": 6.3, "DD-PBE0": 6.3, "HISS": 5.7}, "range_in_decades": 0.8, "H's_rate_over_D's": 1.1}, "400 °C": {"prefactor_THz": 29.0, "log10_of_the_rate_per_second": {"r²SCAN": 8.1, "HSE06": 7.8, "DD-PBE0": 7.8, "HISS": 7.4}, "range_in_decades": 0.6, "H's_rate_over_D's": 1.1}}, "notes": ["At the saddle, relaxing in HSE06 led to another structure, with a move of 0.7 Å, so that has no value."]}], "notes": ["1 of the lowest hops didn't hold at the full cutoff."]}, {"charge": "−1", "start": {"hydrogen_is": "H on metal", "hydrogen": [{"nearest_O_Å": 2.401, "its_metals": "Zn at 1.65 Å (3 O), Sn at 2.06 Å (5 O)", "Bader_charge_e": -0.47}]}, "search": "43 relaxations at neighbouring places, 22 NEBs and 31 saddles", "ionising": "It can give electrons to the conduction band, as it becomes a hydroxyl. In r²SCAN the lowest such way found has its top 1.35 eV over the start. That is only an upper bound, and has no rate, since the band lies well over its true edge at this k-point.", "hops": [{"hop": "H moves among the metals", "saddles_on_the_way": 3, "at_the_highest": "a rearrangement on the way", "H_moves_Å": [1.96], "film's_change": {"furthest_move": "O by 1.67 Å", "move_over_0.5_Å": "20 O, 4 Zn and 2 Sn", "bonds_broken": "4 Sn–O and 8 Zn–O", "bonds_made": "2 Sn–O and 6 Zn–O"}, "saddle": {"its_unstable_mode_moves_most": "H", "hydrogen": [{"nearest_O_Å": 2.401, "its_metals": "Zn at 1.60 Å (3 O), Zn at 2.17 Å (4 O)", "Bader_charge_e": -0.41}], "atoms_within_3.5_Å_of_the_moving_H_xyz": "H 0.00 0.00 0.00; Zn -1.01 -0.63 -1.08; Zn -0.43 0.21 2.11; O -1.42 1.54 1.18; O 2.13 -1.39 0.24; O 0.04 -2.38 -1.12; Zn 1.71 -1.42 -1.73; O -2.90 -0.23 -0.64; O 1.25 2.64 -0.59; Sn -0.49 3.02 0.18; O 1.22 -0.11 2.96; O 1.50 0.11 -2.93; O -1.50 -0.14 -3.03; Sn 2.89 -0.39 1.75; O -1.85 -1.03 2.71", "imaginary_wavenumber_cm⁻¹": 135}, "end": {"hydrogen_is": "H on metal", "hydrogen": [{"nearest_O_Å": 2.497, "its_metals": "Zn at 1.67 Å (3 O), Zn at 1.67 Å (3 O)", "Bader_charge_e": -0.41}]}, "end_over_the_start_eV": {"r²SCAN": 0.54, "HSE06": 0.6, "DD-PBE0": 0.61, "HISS": 0.65}, "barrier_eV": {"r²SCAN": 0.71, "HSE06": 0.81, "DD-PBE0": 0.81, "HISS": 0.92, "HSE06, relaxed": 0.8}, "barrier's_range_across_methods": {"eV": 0.22, "percent_of_their_mean": 27}, "zero-point_change_eV": -0.05, "rates": {"100 °C": {"prefactor_THz": 45.0, "log10_of_the_rate_per_second": {"r²SCAN": 4.1, "HSE06": 2.8, "DD-PBE0": 2.7, "HISS": 1.2, "HSE06, relaxed": 2.9}, "range_in_decades": 2.9, "H's_rate_over_D's": 1.2}, "250 °C": {"prefactor_THz": 37.0, "log10_of_the_rate_per_second": {"r²SCAN": 6.7, "HSE06": 5.8, "DD-PBE0": 5.7, "HISS": 4.7, "HSE06, relaxed": 5.9}, "range_in_decades": 2.1, "H's_rate_over_D's": 1.1}, "400 °C": {"prefactor_THz": 34.0, "log10_of_the_rate_per_second": {"r²SCAN": 8.2, "HSE06": 7.5, "DD-PBE0": 7.4, "HISS": 6.6, "HSE06, relaxed": 7.6}, "range_in_decades": 1.6, "H's_rate_over_D's": 1.1}}, "notes": ["At the end, relaxing in HSE06 led to another structure, with a move of 1.0 Å, so that has no value."]}, {"hop": "from H on metal to a hydroxyl", "saddles_on_the_way": 3, "H_moves_Å": [1.76], "film's_change": {"furthest_move": "O by 1.83 Å", "move_over_0.5_Å": "14 O, 4 Zn and 2 Sn", "bonds_broken": "2 Sn–O and 7 Zn–O", "bonds_made": "2 Sn–O and 8 Zn–O"}, "saddle": {"its_unstable_mode_moves_most": "H", "hydrogen": [{"nearest_O_Å": 1.412, "next_O_Å": 2.64, "between_those_O_Å": 3.06, "nearest_O's_metals": "Sn at 2.03 Å (5 O), Zn at 2.03 Å (5 O), Sn at 2.27 Å (6 O)", "its_metals": "Zn at 1.77 Å (4 O), Zn at 2.09 Å (5 O)", "Bader_charge_e": 0.03}], "atoms_within_3.5_Å_of_the_moving_H_xyz": "H 0.00 0.00 0.00; O 0.86 -0.08 -1.12; Zn -1.47 -0.71 0.68; Zn 1.18 -1.72 0.03; O -2.18 -0.19 -1.49; Sn -0.45 0.22 -2.63; O -0.58 -2.57 0.68; O 0.62 2.41 1.12; O -1.59 0.72 2.33; O -0.79 2.08 -1.89; O 1.38 -1.58 2.05; Zn 0.59 2.80 -0.79; Sn 3.06 0.47 -1.31; O 3.10 -1.34 -0.44; O -2.62 2.27 0.44", "imaginary_wavenumber_cm⁻¹": 1304}, "end": {"hydrogen_is": "a hydroxyl", "hydrogen": [{"nearest_O_Å": 0.996, "next_O_Å": 1.67, "between_those_O_Å": 2.61, "nearest_O's_metals": "Zn at 1.94 Å (5 O), Sn at 2.20 Å (6 O)", "Bader_charge_e": 0.62}], "trapped_electrons": {"of_the_highest_filled_level": "Sn with 4 O has 26% (and gains 0.80 e), Zn with 4 O has 7% (and gains 0.07 e)", "closest_of_those_metals": "Sn–Zn at 2.69 Å, against 3.12 in the perfect film"}}, "end_over_the_start_eV": {"r²SCAN": -0.46, "HSE06": -0.45, "DD-PBE0": -0.4, "HISS": -0.11}, "barrier_eV": {"r²SCAN": 1.39, "DD-PBE0": 1.88, "HSE06, relaxed": 1.74}, "barrier's_range_across_methods": {"eV": 0.49, "percent_of_their_mean": 30}, "zero-point_change_eV": -0.17, "notes": ["At the saddle, in HSE06 and HISS, the electrons lie in the conduction band, so there is no value.", "At the saddle, in r²SCAN, DD-PBE0 and relaxed HSE06, the highest filled level lies over the conduction edge or within 0.3 eV of it, so in a larger cell the band may take its electrons.", "At the saddle, in HSE06, DD-PBE0 and HISS, two electrons are unpaired, though the structure was found without spin.", "At the saddle, the program warns of gap_may_close in HSE06, DD-PBE0 and HISS.", "At the end, in r²SCAN and HSE06, the highest filled level lies over the conduction edge or within 0.3 eV of it, so in a larger cell the band may take its electrons.", "At the end, relaxing in HSE06 led to another structure, with a move of 0.7 Å, so that has no value."]}]}], "note_on_the_runs": "A run of rough relaxations has up to four, with the time of all and the steps of the longest.", "run_times": ["rough r²SCAN relaxations of a search, in our DFT code, 17 runs (156 atoms): 175 to 1,357 s each on 4 vCPUs (AMD EPYC, Intel Xeon).", "rough r²SCAN bands, with their saddles and descents, in our DFT code, 62 runs (156 atoms): 210 to 6,891 s each on 4 vCPUs (AMD EPYC, Intel Xeon).", "r²SCAN saddle search and single point, in our DFT code, 5 runs (156 atoms): 295 to 861 s each on 8 vCPUs (AMD EPYC, Intel Xeon).", "single points in HSE06, DD-PBE0, HISS, with the search for lower states, in our DFT code, 9 runs (156 atoms): 38 to 215 s each on one H100.", "HSE06 saddle search and single point, in our DFT code, 4 runs (156 atoms): 28 to 58 s each on one H100.", "r²SCAN relaxation and single point, in our DFT code, 5 runs (156 atoms): 175 to 433 s each on 8 vCPUs (AMD EPYC, Intel Xeon).", "HSE06 relaxation and single point, in our DFT code, 5 runs (156 atoms): 21 to 37 s each on one H100.", "the whole cell's rough r²SCAN force constants, by finite differences, in our DFT code, 8 runs (156 atoms): 146 to 189 s each on one H100.", "single points in r²SCAN, HSE06, DD-PBE0, HISS, with the search for lower states, in our DFT code, 2 runs (156 atoms): 44 to 57 s each on one H100."]}